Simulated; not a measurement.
{"formula": "Li4Sc3AlSe8", "space_group": "R-3m", "property": "refractive index and optical absorption", "method": {"name": "r²SCAN by independent particles, moved to HSE06's gap, without excitons, local fields, phonons or spin–orbit coupling", "program": "dft", "known_error": "In our tests on 54 crystals with direct gaps over 1.2 eV, it missed the refractive index measured below the gap by 3% on average, while Abbe numbers were about a quarter too high, and absorption near the edge was often only half the measured."}, "notes": ["The onsets share the error of HSE06's gap. In our tests on 150 semiconductors to which it gave 1 to 4 eV, HSE06 missed the measured gap by 0.3 eV on average, and was up to about 1 eV too narrow in ionic ones.", "The remaining notes are on the crystal's structure and ground state.", "The gap in r²SCAN is typically 20 to 30% too narrow, by our tests."], "caution": "Some of these results are doubtful; see the notes after them.", "structure": {"cell": {"a": 7.648, "c": 19.156}, "sites": [["Li", "3a", 0, 0, 0], ["Li", "9e", 0.5, 0, 0], ["Sc", "9d", 0.5, 0, 0.5], ["Al", "3b", 0, 0, 0.5], ["Se", "6c", 0, 0, 0.2472], ["Se", "18h", 0.1607, 0.8393, 0.5786]], "relaxed_in": "r²SCAN", "starting_structure": "a calculated one from the Alexandria database"}, "values": {"refractive_index_at_long_wavelengths": 2.66, "electronic_permittivity": 7.06, "refractive_index_at_589_nm": 2.98, "refractive_index_at_589_nm_by_polarisation": {"across c": 3.11, "along c": 2.71}, "birefringence_at_long_wavelengths": 0.201, "birefringence_at_589_nm": 0.401, "abbe_number": null, "onset_of_direct_absorption_at_1_per_μm_eV": 2.1, "onset_above_band_gap_eV": 0.49, "onset_of_direct_absorption_at_10_per_μm_eV": 2.84, "direct_absorption_at_589_nm_per_μm": 1.0, "efficiency_of_an_ideal_solar_cell_0.5_μm_thick_by_direct_absorption_percent": 21.5}, "ground_state": {"method": "r²SCAN", "program": "dft", "energy_above_hull_meV_per_atom": 41, "magnetic_order": "none"}, "notes_on_the_results": {"notes": ["Every transition is moved up by 0.39 eV, which makes the least direct gap 1.61 eV, as in HSE06. That is also its band gap. The calculated cell is nearly 4 copies of a smaller one, whose bands it folds together, so the least direct gap here may be an indirect gap of that smaller cell.", "The transition across r²SCAN's least direct gap, at Γ in this cell's folded zone, is weak: its Kane energy 2|p|²/m is 0.49 eV, as a mean over polarisations (0.73 across c and 0.00 along c). That is summed over the 2 transitions within about 0.03 eV of the lowest. The first transition at that point whose mean Kane energy is 1 eV or more lies 1.49 eV higher.", "Direct absorption that is under 1 per μm, but can still matter in a thick piece, begins at the least direct gap of 1.61 eV.", "Some polarisation reaches 1 per μm at 1.75 eV, but from 1.89 to 2.09 eV none does, and only at 2.50 eV do they all. By axis, it is first reached at 1.75 eV across c and 2.50 eV along c. In between, the strongest absorption falls back to 0.79 per μm, at 1.98 eV.", "Up to 9 eV, the mean ε₂, smoothed by 0.1 eV, has peaks of 6.4 at 3.5 eV, 9.5 at 6.3 eV and 6.4 at 7.8 eV.", "Light of 589 nm lies above the direct gap, so the index there is the real part of a complex one, which we haven't tested and which can change fast with the wavelength. The mean index rises by 0.2980 from 656 to 486 nm, for an Abbe number of 6.7, which doesn't count, since the crystal absorbs at or near those wavelengths.", "Sunlight (AM1.5G) offers 25.0 mA/cm² above the band gap of 1.61 eV, of which a film 500 nm thick on a mirror, with no reflection at its front, absorbs 17.9. With only the radiative loss of a perfect absorber with that gap, a film's efficiency would be 21.5%.", "Spin–orbit coupling, which is left out, narrows the band gap by 0.15 eV, and may move the onsets by as much. The absorption at 589 nm could then be much stronger.", "A weaker band lies below the main absorption, and the onset at 1 per μm may be either's."]}, "run_times": {"this_property": ["HSE06 single point (16 atoms, 4×4×4 k-mesh): 31 s on 16 vCPUs (Intel Xeon).", "r²SCAN single point with independent-particle optics (16 atoms, 4×4×4 k-mesh, 166 bands, k·p interpolation between the k-points): 1.8 min on 4 vCPUs (Intel Xeon).", "r²SCAN single point with independent-particle optics (16 atoms, 4×4×4 k-mesh, 1 k-point for the optics, 38 empty bands): 35 s on 4 vCPUs (Intel Xeon).", "Together these used 18 vCPU-minutes."]}}